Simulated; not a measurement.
{"material": "amorphous SiO₂/largely crystalline HfO₂ with an oxide layer of 75% Mo and 25% Dy", "family": "dipole layers between amorphous silica and largely crystalline hafnia", "design": {"dopant": "Mo", "codopant": "Dy", "share": 25}, "added_cations_1e14_per_cm2": {"Dy": 1.81, "Mo": 5.44}, "method": "Learned potentials made this structure. NEP89 quenched the two films, and PET-MAD relaxed them, and then, with every mass set to 25 u, melted the middle of the stack at 5000 K, held it at 3200 K for 4.5 ps, cooled it to 1400 K in 9 ps and then to 100 K, and relaxed it. r²SCAN in our DFT code at 500 eV (PAW, Γ point, dipole correction) then relaxed it for up to 12 steps, towards 0.12 eV/Å. Atoms tagged 0 stayed where the potentials put them, and those tagged 2 moved as one body. The undoped stacks' and crystalline oxides' values were calculated beforehand in our DFT code, with the same PAW files. A threshold shift is the vacuum step of a blank, which is the same stack with a layer of HfO₂, less this stack's. The learned potential is poor for open 4f shells, so it melted Y in place of Dy, and only the DFT relaxation tells the two apart. There Dy is trivalent, with its 4f electrons held in the core, so their levels are left out of the gap.", "check_against_measurements": "This method missed its check: for six elements, differences between mean shifts were 0.32 V off, where 0.25 was allowed and predicting no change gives 0.44. That supports a large change's direction, and not its size. The other quantities are unchecked. Measured with Dy alone, in other stacks: about −0.25 V from a 1 nm cap, of which an unknown share reached the interface (Van Elshocht et al., Journal of Vacuum Science and Technology B 27, 209, 2009). No measured shift was compared for Mo.", "limits": "There is no silicon channel, gate metal or fixed charge, and the layer was put at the interface by hand. The potentials have no explicit long-range electrostatics. PET-MAD's energies favour large dipoles more than r²SCAN's do, so it probably exaggerates differences between layers. The slab's free faces can set its gap. The melt's height is fixed by an assumed volume for each oxide, which the added thickness mostly repeats.", "note": "This is one small glass. Its step scatters from glass to glass by 0.6 to 1.2 V, depending on the layer, so only the mean of many is a prediction. A state's shares are as our DFT code divides it among the atoms, and another division would give other shares.", "caution": "Some of these results are doubtful; see the notes after them.", "zero_of_the_shifts": "The blank only adds HfO₂ to HfO₂, which should shift nothing, yet its vacuum step lies 0.26 ± 0.05 V from that of the stack with no layer, for an unknown cause. So the zero of these shifts is unsure by about that much, and those from the blank were mostly more negative than the measured ones. This layer's mean shift is negative from the blank and positive from the stack with no layer, so the calculation doesn't show which way it moves a threshold.", "threshold_shift_of_all_cells_V": {"mean": -0.153, "standard_error": 0.077, "cells": 123, "mean_from_the_stack_with_no_layer": 0.105}, "r2SCAN": {"vacuum_step_hafnia_less_silica_eV": -1.644, "slab_gap_eV": 1.958, "highest_filled_state_shares": {"O": 0.95, "Si": 0.0, "Hf": 0.05, "Mo": 0.0, "Dy": 0.0}, "lowest_empty_state_shares": {"O": 0.39, "Si": 0.01, "Hf": 0.01, "Mo": 0.59, "Dy": 0.0}, "threshold_shift_V": 0.052, "largest_force_left_eV_per_angstrom": 0.086, "dopants": {"Dy": {"effective_coordination_number": 5.27, "oxygen_bond_angstrom": 2.265, "share_of_its_oxygens_on_Si": 0.17, "share_of_its_oxygens_on_Hf": 0.25}, "Mo": {"effective_coordination_number": 4.06, "oxygen_bond_angstrom": 1.797, "share_of_its_oxygens_on_Si": 0.08, "share_of_its_oxygens_on_Hf": 0.38}}, "Si_O_Si_bridges": 46, "oxygens_on_one_Si": 4, "O_O_bonds": 0}, "structure_from_the_learned_potentials": {"cell_angstrom": [10.5, 10.5, 30.0], "elements": "O O O Si O Si O Si O O O Si Si O Si O Si O O Si O O O Si Si O O O Si Si O Si O Si O Si O Si O Si O O Si O Si O O O O Si O O O O O O O O O O Si O Si O Si O O O O O Si O O O O O Hf O Hf Hf Hf Hf O O O O Hf O O Hf O O Hf O O Hf O O Hf O O O Hf O O O O Hf O Hf Hf O O O Hf O Hf O Hf O Hf O O Hf O O O O O O O O O O Hf Hf O Hf O Hf O O Hf O O O Mo Mo Dy Mo O O O O O O O O Dy Mo O O O O O O O Mo O O O Mo O", "tags": "00010110010111000001011011011100011010101001101101001010110000110101000111112111221121212222221222112111212122122211121211122221211211212212211211111111111111111111111111111", "positions_angstrom": [[5.747, 2.725, 7.417], [1.735, 3.892, 5.448], [0.318, 4.396, 7.595], [6.289, 3.025, 8.917], [6.294, 5.914, 7.277], [3.768, 4.462, 10.229], [0.439, 4.098, 10.088], [0.259, 4.372, 5.968], [9.318, 0.576, 5.187], [5.52, 3.991, 17.39], [5.131, 6.697, 5.181], [9.736, 8.773, 11.051], [1.12, 4.938, 8.888], [1.035, 0.383, 14.781], [8.843, 1.992, 5.847], [10.344, 5.91, 5.564], [7.461, 5.685, 8.379], [9.013, 8.357, 5.827], [1.593, 8.544, 7.551], [6.639, 9.012, 10.775], [6.5, 4.325, 5.226], [5.71, 9.002, 9.438], [10.192, 10.132, 11.984], [5.953, 2.95, 5.828], [1.516, 8.057, 9.08], [6.123, 7.77, 11.671], [3.918, 0.04, 8.414], [4.215, 4.16, 14.91], [0.247, 6.561, 12.878], [4.251, 8.958, 8.76], [9.634, 3.344, 5.357], [9.035, 6.769, 6.029], [1.346, 0.962, 8.219], [1.167, 3.791, 11.502], [5.961, 2.311, 12.344], [6.416, 5.857, 5.648], [0.379, 8.824, 9.92], [2.049, 9.017, 6.068], [6.84, 1.794, 9.8], [10.226, 0.905, 8.25], [7.015, 6.334, 9.784], [4.352, 7.884, 7.52], [3.193, 3.701, 6.176], [1.006, 6.53, 9.09], [6.053, 6.23, 11.133], [0.735, 9.336, 5.211], [3.003, 8.388, 9.673], [4.489, 5.834, 10.725], [9.304, 1.963, 7.416], [6.886, 1.436, 11.41], [8.743, 6.346, 7.601], [9.842, 10.011, 7.523], [5.997, 1.143, 17.313], [4.4, 3.028, 5.263], [8.252, 8.95, 10.447], [3.531, 5.275, 6.657], [4.985, 3.548, 9.721], [2.718, 4.686, 9.014], [7.236, 1.981, 5.512], [2.794, 10.474, 6.176], [9.833, 9.723, 5.923], [7.792, 6.409, 5.073], [9.922, 1.214, 11.419], [8.451, 1.642, 11.908], [3.943, 6.858, 6.284], [9.876, 1.062, 9.813], [7.516, 4.09, 8.696], [9.742, 7.324, 11.831], [2.828, 7.73, 5.47], [3.059, 2.506, 7.299], [2.815, 0.906, 7.528], [6.448, 10.387, 11.575], [0.484, 9.965, 19.505], [5.748, 0.18, 21.15], [2.334, 0.172, 17.702], [1.82, 7.814, 18.096], [0.457, 5.585, 24.496], [2.172, 2.689, 21.23], [5.645, 4.027, 19.524], [0.532, 1.174, 20.744], [2.208, 8.25, 23.392], [7.455, 5.586, 24.496], [10.088, 6.068, 14.294], [9.207, 2.717, 21.096], [7.457, 6.838, 22.913], [5.784, 2.747, 21.199], [9.206, 8.249, 23.395], [3.786, 6.169, 16.634], [7.454, 4.114, 23.109], [5.703, 2.998, 23.398], [0.455, 9.364, 23.109], [9.204, 4.438, 24.924], [7.457, 0.333, 24.502], [7.454, 1.587, 22.921], [10.175, 6.011, 16.843], [0.456, 0.332, 24.503], [5.71, 9.686, 24.924], [2.206, 4.436, 24.926], [9.147, 3.994, 19.491], [9.185, 5.385, 21.077], [7.458, 9.367, 23.105], [7.44, 5.076, 19.321], [7.446, 6.509, 20.824], [7.932, 4.738, 14.824], [5.701, 1.63, 24.875], [9.301, 9.224, 14.405], [2.204, 6.878, 24.864], [0.437, 6.425, 20.847], [5.706, 6.881, 24.866], [3.954, 5.586, 24.494], [2.219, 3.891, 19.546], [3.952, 4.112, 23.106], [9.204, 9.684, 24.927], [9.207, 1.628, 24.875], [3.892, 6.566, 20.765], [5.636, 5.464, 21.002], [2.483, 9.32, 19.396], [2.203, 1.626, 24.877], [9.098, 9.177, 19.666], [5.703, 4.44, 24.92], [4.071, 1.361, 20.825], [2.104, 7.942, 21.07], [9.485, 8.927, 17.438], [2.204, 2.995, 23.401], [0.455, 6.837, 22.911], [3.956, 6.838, 22.911], [2.208, 9.684, 24.922], [7.377, 7.874, 19.339], [9.208, 6.879, 24.868], [9.206, 0.219, 21.075], [2.406, 0.203, 20.909], [0.456, 1.586, 22.919], [10.137, 7.344, 19.2], [5.742, 7.945, 21.343], [9.204, 2.998, 23.4], [5.834, 9.159, 19.765], [3.953, 1.587, 22.919], [5.708, 8.25, 23.392], [0.621, 2.316, 19.033], [3.958, 0.333, 24.502], [3.96, 9.366, 23.108], [9.006, 1.156, 16.965], [7.493, 1.319, 20.786], [0.456, 4.112, 23.109], [1.219, 7.87, 13.198], [2.206, 5.385, 21.036], [3.931, 4.498, 16.621], [0.474, 9.274, 14.308], [1.154, 1.805, 16.779], [9.49, 4.774, 15.553], [0.448, 4.906, 19.321], [8.773, 3.811, 17.244], [6.548, 5.232, 12.253], [4.323, 10.474, 19.076], [7.426, 2.567, 19.077], [2.802, 3.742, 11.37], [2.312, 3.792, 17.328], [4.441, 9.674, 16.165], [6.106, 3.818, 13.731], [7.596, 2.14, 17.05], [4.137, 8.009, 19.364], [0.52, 2.337, 11.944], [10.496, 3.401, 15.221], [3.453, 1.787, 16.095], [3.889, 5.132, 19.209], [0.945, 8.321, 15.774], [3.979, 2.616, 19.29], [4.18, 0.539, 17.106], [7.167, 2.478, 15.41], [7.464, 10.377, 19.3], [9.159, 7.976, 21.323], [0.191, 7.656, 17.415], [0.873, 5.15, 12.376]]}, "structure_after_r2SCAN": {"cell_angstrom": [10.5, 10.5, 30.0], "elements": "O O O Si O Si O Si O O O Si Si O Si O Si O O Si O O O Si Si O O O Si Si O Si O Si O Si O Si O Si O O Si O Si O O O O Si O O O O O O O O O O Si O Si O Si O O O O O Si O O O O O Hf O Hf Hf Hf Hf O O O O Hf O O Hf O O Hf O O Hf O O Hf O O O Hf O O O O Hf O Hf Hf O O O Hf O Hf O Hf O Hf O O Hf O O O O O O O O O O Hf Hf O Hf O Hf O O Hf O O O Mo Mo Dy Mo O O O O O O O O Dy Mo O O O O O O O Mo O O O Mo O", "tags": "00010110010111000001011011011100011010101001101101001010110000110101000111112111221121212222221222112111212122122211121211122221211211212212211211111111111111111111111111111", "positions_angstrom": [[5.747, 2.725, 7.417], [1.735, 3.892, 5.448], [0.318, 4.396, 7.595], [6.275, 3.043, 8.917], [6.294, 5.914, 7.277], [3.76, 4.501, 10.224], [0.426, 4.134, 10.092], [0.259, 4.372, 5.968], [9.318, 0.576, 5.187], [5.442, 4.123, 17.36], [5.131, 6.697, 5.181], [9.726, 8.811, 11.023], [1.106, 4.962, 8.885], [0.861, 0.474, 14.761], [8.843, 1.992, 5.847], [10.344, 5.91, 5.564], [7.461, 5.685, 8.379], [9.013, 8.357, 5.827], [1.593, 8.544, 7.551], [6.632, 9.041, 10.771], [6.5, 4.325, 5.226], [5.704, 9.012, 9.438], [10.184, 10.164, 11.991], [5.953, 2.95, 5.828], [1.514, 8.07, 9.08], [6.146, 7.791, 11.669], [3.918, 0.04, 8.414], [4.147, 4.256, 14.892], [0.215, 6.627, 12.855], [4.248, 8.958, 8.756], [9.634, 3.344, 5.357], [9.035, 6.769, 6.029], [1.346, 0.962, 8.219], [1.153, 3.842, 11.507], [5.939, 2.337, 12.352], [6.416, 5.857, 5.648], [0.394, 8.866, 9.922], [2.049, 9.017, 6.068], [6.81, 1.812, 9.81], [10.226, 0.905, 8.25], [7.015, 6.342, 9.778], [4.352, 7.884, 7.52], [3.193, 3.701, 6.176], [0.971, 6.553, 9.092], [6.059, 6.253, 11.128], [0.735, 9.336, 5.211], [3.003, 8.382, 9.672], [4.493, 5.866, 10.722], [9.304, 1.963, 7.416], [6.862, 1.46, 11.417], [8.743, 6.346, 7.601], [9.842, 10.011, 7.523], [5.879, 1.272, 17.293], [4.4, 3.028, 5.263], [8.245, 9.013, 10.428], [3.531, 5.275, 6.657], [4.968, 3.58, 9.706], [2.706, 4.727, 9.012], [7.236, 1.981, 5.512], [2.794, 10.474, 6.176], [9.833, 9.723, 5.923], [7.792, 6.409, 5.073], [9.908, 1.257, 11.417], [8.432, 1.66, 11.9], [3.943, 6.858, 6.284], [9.883, 1.072, 9.817], [7.516, 4.09, 8.696], [9.704, 7.357, 11.787], [2.828, 7.73, 5.47], [3.059, 2.506, 7.299], [2.815, 0.906, 7.528], [6.424, 10.41, 11.578], [0.386, 10.09, 19.482], [5.644, 0.274, 21.115], [2.234, 0.304, 17.68], [1.703, 7.969, 17.994], [0.359, 5.676, 24.458], [2.071, 2.787, 21.187], [5.551, 4.138, 19.493], [0.436, 1.282, 20.704], [2.11, 8.341, 23.353], [7.358, 5.677, 24.458], [10.025, 6.129, 14.249], [9.118, 2.815, 21.053], [7.359, 6.929, 22.874], [5.685, 2.845, 21.159], [9.108, 8.34, 23.356], [3.744, 6.316, 16.568], [7.356, 4.205, 23.07], [5.605, 3.089, 23.36], [0.357, 9.455, 23.07], [9.107, 4.529, 24.885], [7.36, 0.424, 24.464], [7.356, 1.678, 22.882], [9.929, 6.156, 16.832], [0.358, 0.424, 24.464], [5.613, 9.777, 24.886], [2.108, 4.527, 24.888], [9.055, 4.112, 19.464], [9.091, 5.49, 21.033], [7.361, 9.458, 23.067], [7.342, 5.185, 19.292], [7.35, 6.616, 20.786], [7.838, 4.823, 14.815], [5.603, 1.721, 24.837], [9.127, 9.358, 14.339], [2.106, 6.969, 24.826], [0.348, 6.53, 20.811], [5.608, 6.972, 24.828], [3.857, 5.677, 24.456], [2.123, 4.005, 19.51], [3.855, 4.204, 23.068], [9.106, 9.776, 24.888], [9.11, 1.719, 24.837], [3.792, 6.67, 20.723], [5.533, 5.566, 20.965], [2.373, 9.435, 19.333], [2.106, 1.717, 24.839], [9.004, 9.289, 19.632], [5.606, 4.531, 24.882], [3.971, 1.46, 20.784], [1.99, 8.034, 21.01], [9.354, 9.082, 17.438], [2.106, 3.086, 23.363], [0.358, 6.928, 22.873], [3.858, 6.929, 22.873], [2.111, 9.775, 24.884], [7.283, 7.98, 19.307], [9.11, 6.97, 24.83], [9.108, 0.32, 21.048], [2.313, 0.299, 20.866], [0.358, 1.677, 22.881], [10.068, 7.469, 19.162], [5.644, 8.046, 21.297], [9.106, 3.089, 23.362], [5.736, 9.263, 19.72], [3.855, 1.678, 22.881], [5.611, 8.341, 23.354], [0.547, 2.426, 18.981], [3.86, 0.424, 24.464], [3.863, 9.457, 23.07], [8.899, 1.253, 16.943], [7.395, 1.414, 20.757], [0.358, 4.204, 23.071], [1.132, 7.96, 13.188], [2.115, 5.48, 21.007], [3.86, 4.643, 16.594], [0.298, 9.401, 14.216], [1.116, 1.961, 16.739], [9.398, 4.893, 15.533], [0.353, 5.021, 19.283], [8.648, 3.899, 17.22], [6.559, 5.244, 12.236], [4.224, 10.589, 19.036], [7.324, 2.674, 19.049], [2.789, 3.791, 11.369], [2.238, 3.939, 17.285], [4.366, 9.76, 16.185], [6.03, 3.87, 13.73], [7.516, 2.255, 17.034], [4.028, 8.123, 19.333], [0.495, 2.386, 11.95], [10.406, 3.506, 15.244], [3.333, 1.865, 16.032], [3.793, 5.25, 19.163], [0.728, 8.408, 15.691], [3.879, 2.724, 19.248], [4.099, 0.656, 17.075], [7.086, 2.568, 15.386], [7.365, 10.491, 19.271], [9.062, 8.071, 21.283], [0.051, 7.807, 17.363], [0.868, 5.221, 12.362]]}, "notes_on_the_results": {"known_limit": "Where our DFT code holds a lanthanide's 4f shell in the core, it uses pslibrary's PAW files with an added f projector. That projector was set by agreement with VASP, so a repeat in VASP isn't wholly independent. "}, "run_times": ["melt and quench of 2 cells with the learned potential PET-MAD, 64 runs (173 atoms): 3,286 to 8,444 s each on 4 vCPUs (AMD EPYC, Intel Xeon).", "r²SCAN relaxation in our DFT code, 126 runs (173 atoms): 131 to 970 s each on 16 vCPUs (AMD EPYC, Intel Xeon).", "HSE06 single point in our DFT code, 4 runs (173 atoms): 811 to 1,374 s each on 16 vCPUs (AMD EPYC, Intel Xeon)."]}